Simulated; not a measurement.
{"formula": "Hf3O3N2", "space_group": "Cmcm", "property": "point defect", "of": {"defect": "O vacancy", "site": ["O", "8f", 0, 0.0436, 0.116]}, "method": {"name": "r²SCAN supercell at one k-point, searched from several starting structures in PBEsol, relaxed in VASP, given its energies by single points in our DFT code, corrected for its size, and set against HSE06's band edges", "program": "VASP 6.6.1 for the supercells' structures, with our DFT code for their energies, our DFT code for the band edges and the permittivity, and pydefect 0.10.1 for the correction", "known_error": "Seven anion vacancies' levels were 0.6 eV from measured ones on average; formation energies were 0.5 eV off for Schottky and Frenkel pairs, nearly all in halides, and a like calculation of neutral oxygen vacancies was 0.8 eV off. All those tests but the oxygen vacancies' had VASP's energies for the supercells, and not our DFT code's. The cells weren't relaxed again in our DFT code, which would usually change the energies only slightly. A capture's relaxation and emission peak are more sensitive to that."}, "notes": ["Charges from +2 to −2 were calculated, in a supercell of 80 atoms whose images lie 10.5 Å apart. There, at one mean-value k-point, away from Γ, VASP relaxed eleven defect structures with PBEsol, and then, with r²SCAN, the best at each charge that the defect held. A relaxation stops, often at its first step in the second functional, once it is predicted to gain under 4 meV more in the first or 8 meV in the second, and that gain is counted. One that runs out of steps may have up to 50 meV left. The size correction (after Kumagai and Oba) uses a static permittivity of 12 to 22 by axis. Of two sites it is on the one that is lowest at a charge of +2, by 0.48 eV in PBEsol. Its other charges were started only there, and on another site its levels may differ.", "The remaining notes are on the crystal's structure and ground state.", "The gap in r²SCAN is typically 20 to 30% too narrow, by our tests."], "caution": "Some of these results are doubtful; see the notes after them.", "structure": {"cell": {"a": 4.031, "b": 10.51, "c": 10.535}, "sites": [["Hf", "4c", 0, 0.1918, 0.25], ["Hf", "8f", 0, 0.1438, 0.5571], ["O", "4c", 0, 0.7519, 0.25], ["O", "8f", 0, 0.0436, 0.116], ["N", "8f", 0, 0.3008, 0.0789]], "relaxed_in": "r²SCAN", "starting_structure": "a calculated one from the Materials Project"}, "values": {"host_band_gap_eV": 4.58, "stable_charges": [2, 1, 0, -1, -2], "further_charges_may_be_stable": true, "transition_levels": [{"charges": "+2/+1", "above_valence_band_eV": 2.11, "below_conduction_band_eV": 2.47}, {"charges": "+1/0", "above_valence_band_eV": 2.73, "below_conduction_band_eV": 1.85}, {"charges": "0/-1", "above_valence_band_eV": 4.14, "below_conduction_band_eV": 0.43}, {"charges": "-1/-2", "above_valence_band_eV": 4.45, "below_conduction_band_eV": 0.13}], "formation_energy_with_fermi_level_at_valence_band_top_eV": {"+2": -2.69, "+1": -0.58, "0": 2.15, "-1": 6.29, "-2": null}, "formation_energy_with_fermi_level_in_mid_gap_eV": 1.7, "growth_for_these_energies": {"favours_the_defect": "most", "chemical_potentials_from_elements_at_0_K_eV": {"O": -4.68}, "in_equilibrium_with": ["the phases into which the crystal would decompose, in its place", "solid Hf₂ON₂ from the Materials Project", "solid HfN from OQMD"]}, "opposite_growth": {"chemical_potentials_from_elements_at_0_K_eV": {"O": -4.17}, "in_equilibrium_with": ["the phases into which the crystal would decompose, in its place", "N₂ gas at 1000 K and 1 bar", "solid HfO₂ from the Materials Project", "solid Hf₂ON₂ from the Materials Project"], "adds_to_formation_energy_eV": 0.51}, "unpaired_electrons": {"+2": 0, "+1": 1, "0": 0, "-1": null, "-2": null}, "capture_of_a_carrier": {"charge_before": 2, "captures": "electron", "zero_phonon_line_eV": 2.47, "relaxation_energy_eV": 0.96, "mean_phonon_energy_meV": 48, "huang_rhys_factor": 20.1, "classical_barrier_to_nonradiative_capture_eV": 0.59, "emission_peak_if_radiative_eV": 1.5, "emission_width_at_300_K_eV": 0.59}}, "ground_state": {"method": "r²SCAN", "program": "our DFT code", "energy_above_hull_meV_per_atom": 25, "magnetic_order": "none"}, "notes_on_the_results": {"notes": ["Aligned by the mean electrostatic potential, HSE06's valence-band top lies 0.48 eV below r²SCAN's, and its conduction-band bottom 0.32 eV above r²SCAN's, whose gap is 3.77 eV with the supercell's settings. These values leave out spin–orbit coupling, which hardly changes the ground state's gap. Unless it is said below, a deep level stays put while those edges move, so its depth changes by that edge's shift.", "The formation energies and levels are from single points in our DFT code with r²SCAN, at the same k-point, on the structures that VASP relaxed: the perfect cell's and the defect's at charges of +2, +1, 0, −1 and −2. The elements' energies are our DFT code's too, as the chemical potentials are. The structures, the spins, the orbitals that decide which states count and the relaxation that follows a capture are VASP's. So are r²SCAN's own gap and band edges above.", "At a charge of +2, its 3 nearest Hf (at first 2.06 to 2.11 Å away) move about 0.25 Å outwards. At a charge of +1, with one unpaired electron and 68% of the atoms' spin on three Hf, its 3 nearest Hf (at first 2.06 to 2.11 Å away) move about 0.15 Å outwards. At a charge of 0, its 3 nearest Hf (at first 2.06 to 2.11 Å away) move by under 0.05 Å on average. At a charge of −1, with one unpaired electron and 54% of the atoms' spin on two Hf, its 3 nearest Hf (at first 2.06 to 2.11 Å away) move about 0.05 Å inwards. At a charge of −2, its 3 nearest Hf (at first 2.06 to 2.11 Å away) move about 0.1 Å inwards.", "These energies put the crystal 7 meV per atom above its competing phases of other formulas, which is within the functional's error, so it is taken as level with them, which narrows the chemical potentials' range or fixes them.", "At a charge of +2 the defect can capture an electron from the conduction-band bottom, which frees 2.47 eV. The atoms then move, by 3.3 amu^½ Å in mass-weighted distance, and give 0.96 eV to phonons, so the emission peaks at 1.50 eV. Of that relaxation, 0.25 eV is the correction for the cell's size, mostly for the ions' polarisation beyond it. The motion and its forces are only those within the cell. By the forces that set off that motion, the phonons' mean energy is 48 meV, and so the Huang–Rhys factor is 20. That makes the band 0.51 eV wide at half its height in the cold, and 0.59 eV at 300 K. The two states' parabolas cross 0.59 eV up, which is the classical barrier to capture without light. Any error in HSE06's gap passes into these energies. Stiff modes rule the phonons' mean energy, so the Huang–Rhys factor is a lower bound. In our tests in GaN, this method's emission peaks were 0.15 to 0.9 eV too low.", "That near the conduction-band bottom, and at so high a charge, (−1/−2) may not lie in the gap at all, given the error of the correction for the cell's size.", "With the Fermi level at the conduction-band bottom, N on O's site and a distant vacancy of N together cost 1.4 eV less by VASP, so there this vacancy may turn into such a pair.", "N₂ and O₂ are taken as no richer than at 1000 K and 1 bar, and all else is at 0 K. With the Fermi level less than 1.35 eV above the valence-band top its energy is below zero, so it would form until it had pushed the Fermi level back.", "The level (−1/−2) lies inside r²SCAN's own conduction band, and would leave the gap if it moved with that edge to HSE06's. HSE06 often makes so wide a gap too narrow, by a few tenths of an eV or, in the widest, by over 2 eV, so levels may lie further from one edge or both than is given, and one just inside the true gap may be missed. The edges' error also passes into the formation energies of charged states, and of those with a shallow or localised carrier.", "Separate calculations, on this crystal or similar ones, suggest that, at a charge of −1 or −2, the vacancy may have a lower structure than this search found, in which an atom of another element has left its own site for the empty one. So the values that this is estimated to change most aren't given, and others may be off by some tenths of an eV. The other values and notes are for the structures that were found, which may persist behind a barrier that wasn't calculated.", "The remaining notes are on the crystal's structure and ground state.", "The crystal lies 25 meV per atom above another structure of this formula, one from our own calculations in space group Cmc2_1."]}, "run_times": {"this_property": ["Our DFT code, r²SCAN single point, 7 runs: from 7 s (16 atoms, 48 k-points) to 2.8 min (79 atoms, 1 k-point, charged cell) on 4 vCPUs (Intel Xeon), summing to 10 min.", "Our DFT code, HSE06 single point with band energies (16 atoms, 24 k-points, bands at 3 k-points): 56 s on 16 vCPUs (Intel Xeon).", "Our DFT code, r²SCAN single point with band energies (16 atoms, 96 k-points, bands at 4 k-points): 12 s on 4 vCPUs (Intel Xeon 6975P-C).", "Our DFT code, r²SCAN DFPT Γ-point phonons, permittivity and Born charges with their ground state (16 atoms, 48 k-points, further k-points of its own for the field's response): 60 s on 16 vCPUs (AMD EPYC).", "pydefect, finite-size charge corrections, 15 runs: 2 to 3 s each on 4 vCPUs (AMD EPYC), summing to 40 s.", "Its runs, timed or not, include those on the perfect crystal, and any on an element, but not those behind its hull of competing phases."]}}